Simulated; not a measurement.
{"formula": "Cu2O", "space_group": "Pn-3m", "property": "a dopant's or impurity's charge states, levels and formation energy", "of": {"defect": "interstitial H"}, "series": ["Guests between the atoms in Cu2O (Pn-3m)", "H between the atoms in different crystals"], "results": {"r²SCAN": {"method": {"name": "r²SCAN supercell at one k-point, searched from several starting structures in PBEsol, with more supplied afterwards, corrected for its size, and set against HSE06's band edges, with the energies of the states that are stable or nearly so from a larger supercell of 120 atoms", "program": "VASP 6.6.1 for the supercells and the alignment of the band edges, and our DFT code for the host's permittivities, gap in HSE06 and competing phases, with our own scripts for the search, the relaxations and the size correction", "known_error": "As it's run here, 10 levels of interstitial hydrogen were 0.07 eV from measured ones on average, or 25% of their mean depth, and mostly too deep. The tests of the method as it's run here weren't blind: the calculation, and our rules for which values count, were refined after results on those cases had been seen, though nothing was fitted to them. With earlier builds and no larger supercell, a blind test passed our mark on hydrogen in eight semiconductors, whose depths were 0.07 eV from measured ones on average (17% of the mean depth). Formation energies were checked only for 8 interstitial 3d metals in Si, and were 0.43 eV (16%) from measured ones on average, and mostly too low.", "formation_energies": "They are VASP's, all raised by 0.03 eV, which is our DFT code's difference from it on single points at a charge of 0, each with its own elements. That is because VASP's PAW files here are lighter."}, "values": {"host_band_gap_in_HSE06_eV": 2.03, "stable_charges": [1, 0, -1], "transition_levels": [{"charges": "+1/0", "above_valence_band_eV": 0.89, "below_conduction_band_eV": 1.15}, {"charges": "0/-1", "above_valence_band_eV": 1.65, "below_conduction_band_eV": 0.38}], "formation_energy_with_fermi_level_at_valence_band_top_eV": {"+1": 0.85, "0": 1.74, "-1": 3.39}, "formation_energy_with_fermi_level_in_mid_gap_eV": 1.74, "growth_for_these_energies": {"favours_the_defect": "most", "chemical_potentials_from_elements_at_0_K_eV": {"H": -0.78}, "in_equilibrium_with": ["the phases into which the crystal would decompose, in its place", "elemental Cu", "solid CuO from the Materials Project", "solid H₂O from the Materials Project"]}, "unpaired_electrons": {"+1": 0, "0": 1, "-1": 0}, "capture_of_a_carrier": {"charge_before": 1, "captures": "electron", "zero_phonon_line_eV": 1.15, "relaxation_energy_eV": 0.08, "mean_phonon_energy_meV": null, "huang_rhys_factor": null, "classical_barrier_to_nonradiative_capture_eV": null, "emission_peak_if_radiative_eV": 1.07, "emission_width_at_300_K_eV": 0.15}}, "bader_charges": {"method": "Bader's partition of r²SCAN's density in our DFT code, on VASP's structures and spins, in units of e. They are usually much smaller than formal charges.", "by_the_cell's_charge": {"+1": {"guest": -0.24, "nearest_neighbours": [{"element": "Cu", "count": 4, "mean_charge": 0.7, "in_the_perfect_crystal": 0.57}]}, "0": {"guest": -0.34, "nearest_neighbours": [{"element": "Cu", "count": 4, "mean_charge": 0.65, "in_the_perfect_crystal": 0.57}]}, "−1": {"guest": -0.35, "nearest_neighbours": [{"element": "Cu", "count": 2, "mean_charge": 0.54, "in_the_perfect_crystal": 0.58}]}}}, "second_code": {"method": "Our DFT code repeated the stable states in r²SCAN as single points on VASP's structures and spins, with its own PAW files and its own energies of the elements. It then searched each for a lower electronic state, with the spin free and the atoms held. The structures, the band edges, any change in a larger supercell and any hydrogen-like estimate are taken from the first calculation, so those aren't checked.", "levels_above_valence_band": {"(+1/0)": {"VASP_eV": 0.89, "dft_eV": 0.89, "difference_as_percent_of_the_gap": 0.2}, "(0/−1)": {"VASP_eV": 1.65, "dft_eV": 1.68, "difference_as_percent_of_the_gap": 1.4}}, "formation_energy_from_the_elements_in_mid_gap": {"VASP_eV": 0.94, "dft_eV": 0.96, "difference_as_percent": 2.7}, "search_by_charge": {"+1": "It found no state more than 0.05 eV lower.", "0": "It found no state more than 0.05 eV lower.", "−1": "It found no state more than 0.05 eV lower."}}, "g0w0": {"method": "Our DFT code ran G₀W₀ from r²SCAN, without spin–orbit coupling, on the host's own cell, with a k-mesh of 4×4×4, and on the defect's closed shells, with the supercell's 54 sites and one k-point. A closed shell's quasiparticle gives the level with the atoms held, and our own code corrects that for the cell's size, taking its charge as a point. VASP's energy of the relaxation that follows is added where an electron leaves, and subtracted where one arrives. A level that takes several electrons at once is the mean of its steps. These levels weren't converged in the cell's size or checked against measurements, and a d or f level can depend strongly on the functional from which G₀W₀ starts.", "host's_gap_eV": 1.7, "levels": {"(+1/0)": {"r²SCAN's_level_as_percent_of_HSE06's_gap": 44, "G₀W₀'s_level_above_its_valence_band_eV": 0.37, "as_percent_of_its_gap": 21, "steps": [{"from_charge": 1, "to_charge": 0, "G₀W₀'s_level_with_the_atoms_held_eV": 0.47, "r²SCAN's_relaxation_energy_eV": 0.08, "change_in_a_larger_supercell_eV": -0.03}]}, "(0/−1)": {"r²SCAN's_level_as_percent_of_HSE06's_gap": 81, "doubt": "Our DFT code warned of this quasiparticle, or it mixes several of r²SCAN's orbitals.", "G₀W₀'s_level_above_its_valence_band_eV": 1.35, "as_percent_of_its_gap": 79, "steps": [{"from_charge": -1, "to_charge": 0, "G₀W₀'s_level_with_the_atoms_held_eV": 1.18, "r²SCAN's_relaxation_energy_eV": 0.19, "change_in_a_larger_supercell_eV": -0.03}]}}}}, "HSE06": {"method": {"name": "HSE06 supercell at one k-point, with the atoms relaxed from where r²SCAN left them after a search in PBEsol, and from the structures that were supplied afterwards, and corrected for its size, with r²SCAN's changes of energy in a larger supercell of 120 atoms", "program": "Our DFT code, after the semilocal runs in VASP 6.6.1, with our own scripts for the search, the relaxations and the size correction", "known_error": "As it's run here, 10 levels of interstitial hydrogen were 0.06 eV from measured ones on average, or 23% of their mean depth. The tests of the method as it's run here weren't blind: the calculation, and our rules for which values count, were refined after results on those cases had been seen, though nothing was fitted to them. With an earlier build of VASP, no larger supercell and the atoms held, a blind test passed our mark on hydrogen in eight semiconductors, whose depths were 0.09 eV from measured ones on average (20% of the mean depth)."}, "values": {"host_band_gap_eV": 2.03, "stable_charges": [1, 0, -1], "transition_levels": [{"charges": "+1/0", "above_valence_band_eV": 0.77, "below_conduction_band_eV": 1.27}, {"charges": "0/-1", "above_valence_band_eV": 1.59, "below_conduction_band_eV": 0.44}], "capture_of_a_carrier": {"charge_before": 1, "captures": "electron", "zero_phonon_line_eV": 1.27, "relaxation_energy_eV": null, "mean_phonon_energy_meV": null, "huang_rhys_factor": null, "classical_barrier_to_nonradiative_capture_eV": null, "emission_peak_if_radiative_eV": null, "emission_width_at_300_K_eV": null}}}, "DD-RSH-CAM": {"method": {"name": "DD-RSH-CAM supercell at one k-point, with the atoms relaxed from where r²SCAN left them after a search in PBEsol, and also from where the other hybrid did, and from the structures that were supplied afterwards, and corrected for its size, with r²SCAN's changes of energy in a larger supercell of 120 atoms", "program": "Our DFT code, after the semilocal runs in VASP 6.6.1, with our own scripts for the search, the relaxations and the size correction", "known_error": "As it's run here, 10 levels of interstitial hydrogen were 0.18 eV from measured ones on average, or 67% of their mean depth, and mostly too deep. We count that as a miss. The tests of the method as it's run here weren't blind: the calculation, and our rules for which values count, were refined after results on those cases had been seen, though nothing was fitted to them. With an earlier build of VASP, no larger supercell and the atoms held, a blind test passed our mark on hydrogen in eight semiconductors, whose depths were 0.13 eV from measured ones on average (29% of the mean depth)."}, "values": {"host_band_gap_eV": 2.34, "stable_charges": null, "transition_levels": [{"charges": "+1/0", "above_valence_band_eV": null, "below_conduction_band_eV": null}]}}}, "agreement": "The functionals r²SCAN and HSE06 agree that this defect can turn positive (a donor level) or negative (an acceptor level), and that it is stable at a charge of +1, 0 and −1. A level counts here however deep it is, and needn't dope the crystal. The defect has no settled list of charges in DD-RSH-CAM. Of the levels that can be compared, (+1/0) differs most: r²SCAN and HSE06 put it 44% and 38% of the way up their gaps, and differ by 6% of the gap. Levels that aren't settled in DD-RSH-CAM are left out of this comparison, and may differ more. These results aren't independent: they share the structures that were supplied, the hybrids otherwise start from r²SCAN's structures and spins, or from each other's, and try no other charge, and r²SCAN takes HSE06's band edges.", "formation_energy_from_the_elements_in_mid_gap": {"about": "The guest comes from its element at 0 K, and any atom that it replaces returns to its own, so no compound limits their chemical potentials. The Fermi level is in the middle of HSE06's gap, and each method has its own lowest charge there. The elements have r²SCAN's structures and magnetic orders in each method, but for weak moments and moves worth under 0.05 eV, and any change that r²SCAN found in a larger supercell is added in each, unless the notes on HSE06 say otherwise. Unless it's noted otherwise, the r²SCAN and rev-vdW-DF2 values are VASP's, shifted by our DFT code's difference from it on single points in r²SCAN. The HSE06 value comes from the same code and supercells as its levels, with no dispersion forces. The rev-vdW-DF2 value comes from single points in VASP on r²SCAN's structures and spins, at each charge within 0.5 eV of the lowest in r²SCAN. HSE06's and rev-vdW-DF2's formation energies haven't been checked against measurements.", "r²SCAN": {"program": "VASP, shifted towards our DFT code", "charge": 0, "energy_eV": 0.96}, "HSE06": {"program": "our DFT code", "charge": 0, "energy_eV": 1.36, "by_charge_with_fermi_level_at_valence_band_top_eV": {"+1": 0.59, "0": 1.36, "−1": 2.95}}, "rev-vdW-DF2": {"program": "VASP, shifted towards our DFT code", "charge": 0, "energy_eV": 1.06}, "agreement": {"on_the_sign": "they agree", "spread_eV": 0.4, "spread_as_percent_of_the_mean_size": 36}}, "explaining_quantities": {"about": "These are for the first supercell, and the charges that came out stable, except those whose energy is only an estimate. Each functional relaxes from the last one's structure, and stops once it's predicted to gain under 8 meV more (16 in r²SCAN, after its first step), so distances may be a few hundredths of an Å off its own minimum, or still the last one's. One k-point can split bonds that should be equal, by as much as 6% for a soft centre in a narrow gap, and so a splitting of that size doesn't show a real distortion. A guest's move off its site may be false too. Orbitals are Kohn–Sham ones at the supercell's one k-point, which misses the band edges, and count from that functional's own valence-band top with no correction for the cell's charge, so they aren't transition levels. The nearest atoms needn't all be bonded.", "host_band_edges_on_r²SCAN's_structure_with_the_mean_potentials_aligned": {"r²SCAN": {"valence_band_top_eV": 0.0, "conduction_band_bottom_eV": 0.79}, "HSE06": {"valence_band_top_eV": -0.82, "conduction_band_bottom_eV": 1.21}}, "host_static_permittivity_in_r²SCAN_principal_values": [9.2, 9.2, 9.2], "r²SCAN": {"moments_and_shares": "within VASP's atomic spheres", "by_charge": {"+1": {"nearest_atoms_Å": {"Cu": [1.78, 1.79, 1.81, 1.81]}, "largest_move_of_a_host_atom_Å": 0.25, "the_cell's_moment_μB": 0, "highest_filled_orbital": {"eV": -0.18, "percent_on_the_guest": 0}, "lowest_empty_orbital": {"eV": 0.24, "percent_on_the_guest": 6}}, "0": {"nearest_atoms_Å": {"Cu": [1.79, 1.81, 1.82, 1.85]}, "largest_move_of_a_host_atom_Å": 0.31, "the_cell's_moment_μB": 1, "moment_on_the_guest_μB": 0.07, "highest_filled_orbital": {"eV": 0.33, "percent_on_the_guest": 6}, "lowest_empty_orbital": {"eV": 0.78, "percent_on_the_guest": 6}}, "-1": {"nearest_atoms_Å": {"Cu": [1.56, 1.82, 1.91, 1.98]}, "largest_move_of_a_host_atom_Å": 0.68, "the_cell's_moment_μB": 0, "highest_filled_orbital": {"eV": 0.57, "percent_on_the_guest": 3}, "lowest_empty_orbital": {"eV": 1.23, "percent_on_the_guest": 1}}}}, "HSE06": {"moments_and_shares": "Hirshfeld's and Voronoi's, in our DFT code", "by_charge": {"+1": {"nearest_atoms_Å": {"O": [0.97, 2.37], "Cu": [2.33, 2.41]}, "largest_move_of_a_host_atom_Å": 1.81, "the_cell's_moment_μB": 0, "highest_filled_orbital": {"eV": -0.15, "percent_on_the_guest": 0}, "lowest_empty_orbital": {"eV": 2.16, "percent_on_the_guest": 2}}, "0": {"nearest_atoms_Å": {"Cu": [1.79, 1.81, 1.82, 1.84]}, "largest_move_of_a_host_atom_Å": 0.3, "the_cell's_moment_μB": 1, "moment_on_the_guest_μB": 0.1, "highest_filled_orbital": {"eV": 0.28, "percent_on_the_guest": 13}, "lowest_empty_orbital": {"eV": 1.78, "percent_on_the_guest": 14}}, "-1": {"nearest_atoms_Å": {"Cu": [1.58, 1.82, 1.86, 1.91]}, "largest_move_of_a_host_atom_Å": 0.6, "the_cell's_moment_μB": 0, "highest_filled_orbital": {"eV": 0.81, "percent_on_the_guest": 9}, "lowest_empty_orbital": {"eV": 2.48, "percent_on_the_guest": 1}}}}, "DD-RSH-CAM": {"moments_and_shares": "Hirshfeld's and Voronoi's, in our DFT code", "by_charge": {"+1": {"is_settled": false, "nearest_atoms_Å": {"O": [0.96], "Cu": [2.34, 2.39, 2.4]}, "largest_move_of_a_host_atom_Å": 1.79, "the_cell's_moment_μB": 0, "highest_filled_orbital": {"eV": -0.1, "percent_on_the_guest": 0}, "lowest_empty_orbital": {"eV": 2.52, "percent_on_the_guest": 2}}, "0": {"is_settled": false, "nearest_atoms_Å": {"Cu": [1.65, 1.9, 1.97, 1.98]}, "largest_move_of_a_host_atom_Å": 0.27, "the_cell's_moment_μB": 1, "moment_on_the_guest_μB": 0.07, "highest_filled_orbital": {"eV": 0.59, "percent_on_the_guest": 5}, "lowest_empty_orbital": {"eV": 2.87, "percent_on_the_guest": 10}}}}}, "structure": {"host": {"relaxed_in": "r²SCAN", "relaxed_by": "our DFT code", "origin_choice": 2, "cell": {"a": 4.247}, "sites": [["Cu", "4b", 0, 0, 0], ["O", "2a", 0.25, 0.25, 0.25]], "starting_structure": "a measured one from the Crystallography Open Database"}, "defect_in_r²SCAN": {"supercell_vectors_Å": [[0.0, -4.247, -8.493], [-8.493, 0.0, 4.247], [-4.247, 8.493, 0.0]], "the_16_nearest_atoms_from_the_guest_by_charge_Å": {"+1": [["Cu", 0.95, 0.99, -1.13], ["Cu", -1.01, -0.98, -1.12], ["Cu", 0.96, -1.0, 1.15], ["Cu", -1.02, 0.98, 1.13], ["O", -0.05, -0.02, 2.36], ["O", -0.07, 0.04, -2.36], ["O", 2.03, 2.02, -0.02], ["O", 2.03, -2.03, 0.05], ["O", -2.02, -2.06, 0.0], ["O", -2.08, 2.05, 0.05], ["Cu", 3.14, -1.05, -1.04], ["Cu", -1.09, 3.13, -1.06], ["Cu", 1.04, -3.17, -1.01], ["Cu", 1.03, 3.16, 1.03], ["Cu", 3.16, 1.06, 1.08], ["Cu", -3.17, -1.08, 1.06]], "0": [["Cu", 0.96, -1.13, 0.99], ["Cu", -0.99, -1.16, -0.98], ["Cu", 0.98, 1.17, -0.99], ["Cu", -1.01, 1.17, 1.01], ["O", -0.01, 2.41, 0.02], ["O", -0.02, -2.43, 0.03], ["O", 2.05, 0.0, 2.02], ["O", -2.02, -0.04, -2.06], ["O", 2.06, 0.08, -2.07], ["O", -2.09, 0.09, 2.1], ["Cu", -3.15, 1.01, -1.06], ["Cu", 3.16, -1.0, -1.07], ["Cu", -3.15, -1.03, 1.1], ["Cu", 1.07, 1.08, 3.15], ["Cu", 1.08, -1.03, -3.16], ["Cu", -1.11, -1.06, 3.14]], "-1": [["Cu", -1.03, 1.01, 0.58], ["Cu", 0.72, -0.82, 1.46], ["Cu", 0.78, 1.22, -1.24], ["Cu", -1.31, -0.87, -1.21], ["O", -0.23, 0.1, -2.44], ["O", -0.45, 0.29, 2.47], ["O", 1.84, -1.87, 0.33], ["O", 1.88, 2.17, -0.01], ["O", -2.36, -1.86, 0.01], ["Cu", 0.83, -2.93, -0.79], ["Cu", 2.9, -0.95, -0.87], ["O", -2.42, 2.31, 0.36], ["Cu", 2.98, 1.22, 1.11], ["Cu", -1.38, -2.93, 1.14], ["Cu", 0.86, 3.26, 1.07], ["Cu", 0.91, -0.94, -3.37]]}}}, "notes": {"on all the methods": ["Charges from +1 to −1 were calculated, in a supercell of 54 atoms whose images lie 9.5 Å apart. There, at one mean-value k-point, away from Γ, VASP relaxed 53 defect structures with PBEsol, and then, with r²SCAN, the best at each charge that the defect held. A relaxation stops, often at its first step in the second functional, once it is predicted to gain under 4 meV more in the first or 8 meV in the second (16 after its first step), and that gain is counted. One that runs out of steps may have up to 50 meV left. The size correction (after Kumagai and Oba) uses a static permittivity of 9.2. Of the structures in PBEsol, 36 began from random places, at charges of +1, 0 and −1. Where PBEsol left other forms near the best there, the lowest few were relaxed in r²SCAN too. Last, four in PBEsol began from the best structure of a nearby charge. That stage found no clearly lower state that is counted. After all that, one more structure was supplied, since other runs of ours suggested a lower state or a further stable charge. At +1 there was one from a separate search of ours for the same defect, in r²SCAN and HSE06, whose moves of the atoms were copied from a wider supercell. That one was relaxed in r²SCAN in the first supercell and, if it was sound there, in the larger one, which decides. At +1 it gave no clearly lower state that is counted in r²SCAN.", "Only the nearest neighbours are listed, so longer bonds may be left out.", "Every value leaves out spin–orbit coupling, which in r²SCAN narrows the host's gap by 0.09 eV (11%).", "The host was relaxed with its symmetry kept. On a coarser k-mesh that both codes took, VASP's gap with the supercell's PAW files differs from our DFT code's in HSE06 by +0.007 eV (+0.4%), and in DD-RSH-CAM by +0.018 eV (+0.8%).", "DD-RSH-CAM's share of exact exchange comes from the electronic permittivity in r²SCAN, and wasn't made self-consistent. Fitted to the screening in the random-phase approximation on r²SCAN's bands, its inverse range is 1.37 Å⁻¹.", "The search can still miss a lower structure. In 91 settled defects of a random sample, twelve further random starting structures at each charge that they held lowered the least energy at some Fermi level by over 0.1 eV in 11, in r²SCAN's first supercell. The median of those falls was 0.4 eV (17% of the gap), and the largest 1.9 eV. Counting unstable charges too, 27 of 424 states fell by over 0.1 eV. This record's values include no such further random structures.", "To scale any error here, 0.1 eV is 4.9% of this crystal's gap in HSE06. The tests and other runs of ours that the methods' notes cite mostly used earlier builds of the programs."], "on r²SCAN": ["Aligned by the mean electrostatic potential, HSE06's valence-band top lies 0.82 eV below r²SCAN's, and its conduction-band bottom 0.42 eV above r²SCAN's, whose gap is 0.79 eV with the supercell's settings. Unless it is said below, a deep level stays put while those edges move, so its depth changes by that edge's shift.", "With r²SCAN, VASP also relaxed the states that are stable or nearly so in a larger supercell, of 120 atoms whose images lie 12.7 Å apart, and corrected them likewise. That changed their energies by +0.05 eV at +1, +0.02 eV at 0 and −0.01 eV at −1. The results include those changes, while the structures and the relaxation that follows a capture are the first cell's. Any other charge takes the change of the nearest one that was repeated. Counting from the valence-band top, the first cell alone gave (+1/0) at 0.91 eV; (0/−1) at 1.68 eV.", "At a charge of +1, it has 4 Cu at 1.78 to 1.81 Å. At a charge of 0, with one unpaired electron and 69% of the atoms' spin on four Cu and one H, it has 4 Cu at 1.79 to 1.85 Å. At a charge of −1, it has 2 Cu at 1.56 to 1.82 Å.", "These energies put the crystal 34 meV per atom above its competing phases of other formulas, so it is taken as level with them, which narrows the chemical potentials' range or fixes them. From H₂ gas at 1000 K and 1 bar, whatever else that would form, H⁺ costs 0.79 eV with the Fermi level at the valence-band top.", "At a charge of +1 the defect can capture an electron from the conduction-band bottom, which frees 1.15 eV. The atoms then move, by 1.8 amu^½ Å in mass-weighted distance, and give 0.08 eV to phonons, so the emission peaks at 1.07 eV. Of that relaxation, 0.02 eV is the correction for the cell's size, mostly for the ions' polarisation beyond it. The motion and its forces are only those within the cell. They relax too little within the cell for the phonons' energy to be told from noise, but by a classical estimate the band is 0.15 eV wide at half its height at 300 K. As it came, that energy is 48 meV, for a Huang–Rhys factor of 1.6, which is only for information. The two states' parabolas cross 3.7 eV up, which is the classical barrier to capture without light. Any error in HSE06's gap passes into these energies. With so little relaxation the barrier can't be told from noise either. In our tests of an earlier version of this method in GaN, emission peaks were 0.15 to 0.9 eV too low, or 4 to 26% of its gap.", "H₂ and O₂ are taken as no richer than at 1000 K and 1 bar, and all else is at 0 K. ", "The level (0/−1) lies inside r²SCAN's own conduction band, and would leave the gap if it moved with that edge to HSE06's.", "The chemical potentials rest on energies at 0 K in r²SCAN, by our DFT code, of the elements, the host and any competing phases, each relaxed within its symmetry and searched for lower magnetic states in small cells. Those phases were picked from lists of known and predicted crystals by earlier calculations and learned potentials' estimates, so one may have been missed. Unmeasured cells that seem to be only the host with a little of the guest weren't counted.", "The potentials depend on a compound that is made of molecules, and is counted as a solid at 0 K. If it's a gas in a real growth, the defect's cost could differ by an eV or more.", "Between the charges 0 and −1 this H's Bader charge changes by only 0.01 e, so the carriers that make that difference probably lie mostly on the host's atoms."], "on HSE06": ["Our DFT code then relaxed the perfect cell and four of the defect's structures in HSE06, on the same lattice. The perfect cell's atoms moved by up to 0.01 Å, which gained 0.01 eV, and the defect's structures were given the same moves beforehand. The valence-band top is the perfect cell's highest level, moved by HSE06's step from its k-point to the true top, and the gap of 2.0 eV is HSE06's by our DFT code.", "At each structure's end our DFT code searched for a lower electronic state, with the net spin free. The atoms were held in that search, so it can miss a state that is lower only once they have moved. For the states that count it found none more than 0.03 eV lower.", "Last, this hybrid relaxed the defect straight from each supplied structure. At +1 that gave the state that counts, whose gain on relaxing is from there.", "With r²SCAN, VASP also relaxed the states that are stable or nearly so in a larger supercell, of 120 atoms whose images lie 12.7 Å apart, and corrected them likewise. That changed their energies by +0.05 eV at +1, +0.02 eV at 0 and −0.01 eV at −1. HSE06 wasn't run in that cell, and its energies at those charges are given the same changes. Any other charge takes the change of the nearest one that was repeated. But the hybrid's state takes −0.05 eV at +1 instead, which is r²SCAN's change for another of its structures or spins.", "As the Fermi level rises through the gap, the defect's charge goes from +1 to 0, then −1. (+1/0) lies 0.77 eV above the valence-band top and 1.27 eV below the conduction-band bottom. (0/−1) lies 1.59 eV above the valence-band top and 0.44 eV below the conduction-band bottom.", "Counting from the valence-band top, the study from r²SCAN's energies, in the same gap, has (+1/0) at 0.89 eV; (0/−1) at 1.65 eV.", "At a charge of +1, it has 1 O at 0.97 Å, and one Cu atom has moved 1.8 Å away from it. At a charge of 0, with one unpaired electron and 73% of the atoms' spin on four Cu and one H, it has 4 Cu at 1.79 to 1.84 Å. At a charge of −1, it has 4 Cu at 1.58 to 1.91 Å.", "The defect's own relaxation in HSE06 gained 0.37 eV at +1, 0.01 eV at 0 and 0.08 eV at −1.", "From H₂ gas at 1000 K and 1 bar, whatever else that would form, H⁺ costs 1.30 eV with the Fermi level at the valence-band top.", "At a charge of +1 the defect can capture an electron from the conduction-band bottom, which frees 1.27 eV. The atoms then rearrange, by 15.0 amu^½ Å in mass-weighted distance. An atom moves by 1.5 Å or more, even to the nearest copy of the final structure. Any error in HSE06's gap passes into these energies. With the atoms held, the captured electron's level lies near its band as the supercell's own run has that, which needn't be at the edge from which these energies count. So it may be mixed with that band's states, which would weaken the forces, and the relaxation energy, the phonons' energy, the Huang–Rhys factor, the barrier and any emission aren't settled. One pair of parabolas doesn't describe so long a move, so the phonons' energy, the Huang–Rhys factor and the barrier can't be trusted. This hybrid's light, as it's calculated here, wasn't checked against measurement."], "on DD-RSH-CAM": ["Our DFT code then relaxed the perfect cell and five of the defect's structures in DD-RSH-CAM, on the same lattice. The perfect cell's atoms moved by up to 0.01 Å, which gained 0.01 eV, and the defect's structures were given the same moves beforehand. The valence-band top is the perfect cell's highest level, moved by DD-RSH-CAM's step from its k-point to the true top, and the gap of 2.3 eV is DD-RSH-CAM's by our DFT code. DD-RSH-CAM's share of exact exchange falls from 100% at short range to 12% at long range, which is the inverse of the crystal's electronic permittivity, and is half way between at 0.3 Å. In our tests DD-RSH-CAM gives Cu₂O its measured gap, but makes those of CuCl, CuBr and CuI 0.5 to 0.8 eV too wide.", "At each structure's end our DFT code searched for a lower electronic state, with the net spin held, since that search didn't finish in the perfect cell. The atoms were held in that search, so it can miss a state that is lower only once they have moved. For the states that count it found none more than 0.03 eV lower.", "At a charge of 0 the defect was also relaxed from the structure and spin that it has in HSE06, which gave no clearly lower state that it holds tightly. Last, this hybrid relaxed the defect straight from each supplied structure. At +1 that gave the state that counts, whose gain on relaxing is from there.", "With r²SCAN, VASP also relaxed the states that are stable or nearly so in a larger supercell, of 120 atoms whose images lie 12.7 Å apart, and corrected them likewise. That changed their energies by +0.05 eV at +1, +0.02 eV at 0 and −0.01 eV at −1. DD-RSH-CAM wasn't run in that cell, and its energies at those charges are given the same changes. Any other charge takes the change of the nearest one that was repeated. But the hybrid's state takes −0.05 eV at +1 instead, which is r²SCAN's change for another of its structures or spins.", "As the Fermi level rises through the gap, the defect's charge seems to go from +1 to 0. (+1/0) isn't settled, and came out 0.96 eV above the valence-band top and 1.38 eV below the conduction-band bottom. No negative state was found to be stable in the gap (though the crossing (0/−1) lies only 0.06 eV inside the conduction band).", "Counting from the valence-band top, the study from r²SCAN's energies, in HSE06's gap of 2.0 eV, has (+1/0) at 0.89 eV; (0/−1) at 1.65 eV. That puts (+1/0) 1.15 eV and (0/−1) 0.38 eV below HSE06's conduction-band bottom.", "At a charge of +1, it has 1 O at 0.96 Å, and one Cu atom has moved 1.8 Å away from it. At a charge of 0, with one unpaired electron, it has 4 Cu at 1.65 to 1.98 Å.", "At a charge of −1 it can rearrange, but the best such structure that was found misses being stable by 0.06 eV where it comes nearest: it has 4 Cu at 1.61 to 1.86 Å.", "The defect's own relaxation in DD-RSH-CAM gained 0.36 eV at +1, 0.09 eV at 0 and 0.19 eV at −1.", "From H₂ gas at 1000 K and 1 bar, whatever else that would form, H⁺ came out at 0.79 eV with the Fermi level at the valence-band top, which isn't settled.", "The following capture's numbers are only for information, and aren't settled, since its level isn't. At a charge of +1 the defect can capture an electron from the conduction-band bottom, which frees 1.38 eV. Its luminescence isn't settled, since a carrier has a wide orbital, which in so small a cell gains too much by exchange with itself, so these numbers are only for information. The atoms then rearrange, by 15.0 amu^½ Å in mass-weighted distance, and give 1.11 eV to phonons, so the emission peaks at 0.27 eV. An atom moves by 1.5 Å or more, even to the nearest copy of the final structure. Any error in DD-RSH-CAM's gap passes into these energies. So this capture's relaxation may include a step from one well to another, which one pair of parabolas doesn't describe, and no phonon energy, Huang–Rhys factor, barrier or width is given."]}, "run_times": ["HSE06 single point, with a search for lower states, in our DFT code, 2 runs (54 to 55 atoms): 524 to 1,158 s each on 8 vCPUs (Intel Xeon).", "HSE06 relaxation, with a search for lower states, in our DFT code, 6 runs (54 to 55 atoms): 206 to 3,123 s each on 8 vCPUs (AMD EPYC, Intel Xeon).", "HSE06 band edges of the host in our DFT code (6 atoms): 7 s on 16 vCPUs (AMD EPYC).", "DD-RSH-CAM single point, with a search for lower states, in our DFT code, 2 runs (54 to 55 atoms): 1,291 to 2,464 s each on 8 vCPUs (AMD EPYC, Intel Xeon).", "DD-RSH-CAM relaxation, with a search for lower states, in our DFT code, 7 runs (54 to 55 atoms): 287 to 3,085 s each on 8 vCPUs (AMD EPYC, Intel Xeon).", "DD-RSH-CAM band edges of the host in our DFT code (6 atoms): 8 s on 16 vCPUs (AMD EPYC).", "HSE06 single point of a reference in our DFT code (2 atoms): 5 s on 8 vCPUs (AMD EPYC).", "DD-RSH-CAM single point of a reference in our DFT code (2 atoms): 16 s on 8 vCPUs (AMD EPYC).", "r²SCAN single point, with a search for lower states, in our DFT code, 4 runs (54 to 55 atoms): 33 to 218 s each on 8 vCPUs (AMD EPYC, Intel Xeon).", "r²SCAN single point of a reference in our DFT code (2 atoms): 4 s on 8 vCPUs (AMD EPYC).", "G₀W₀ of the host in our DFT code (6 atoms): 28 s on 16 vCPUs (Intel Xeon).", "G₀W₀ of a doped supercell in our DFT code, 2 runs (55 atoms): 52 to 57 s each on 16 vCPUs (AMD EPYC)."]}